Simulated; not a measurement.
{"formula": "SrCa(CO3)2", "space_group": "Pmc2_1", "property": "point defect", "of": {"defect": "Sr on Ca's site"}, "method": {"name": "HSE06 supercell at one k-point, with the atoms held where r²SCAN left them after a search in PBEsol, and corrected for its size", "program": "VASP 6.6.1, with our DFT code for the band gap and the permittivities, and pydefect 0.10.1 for the correction", "known_error": "This sort of defect wasn't checked systematically, but donors' levels deeper than 0.1 eV were 0.3 eV from measured ones on average, and anion vacancies' 0.5 eV."}, "notes": ["Charges from +2 to −4 were calculated, in a supercell of 80 atoms whose images lie 10.5 Å apart. There, at one mean-value k-point, away from Γ, VASP relaxed 24 defect structures with PBEsol, and then, with r²SCAN, the best at each charge that the defect held. A relaxation stops, often at its first step in the second functional, once it is predicted to gain under 4 meV more in the first or 8 meV in the second, and that gain is counted. One that runs out of steps may have up to 50 meV left. The size correction (after Kumagai and Oba) uses a static permittivity of 6.3 to 9.4 by axis.", "VASP then ran HSE06 on six of the defect's structures and on the perfect cell, with the atoms held. Those are the states that were stable in r²SCAN or might become so, and the hybrid hasn't tested any other charge. The valence-band top is the perfect cell's highest level, moved by r²SCAN's step from its k-point to the true top, and the gap of 6.8 eV is HSE06's by our DFT code.", "An electron that might trap itself beside it wasn't sought.", "The remaining notes are on the crystal's structure and ground state.", "The gap in r²SCAN is typically 20 to 30% too narrow, by our tests."], "caution": "Some of these results are doubtful; see the notes after them.", "structure": {"cell": {"a": 5.246, "b": 6.393, "c": 7.343}, "sites": [["Sr", "2a", 0, 0.1115, 0], ["Ca", "2b", 0.5, 0.4823, 0.2947], ["C", "2a", 0, 0.4139, 0.5835], ["C", "2b", 0.5, 0.0383, 0.3222], ["O", "2a", 0, 0.2436, 0.6702], ["O", "2b", 0.5, 0.1504, 0.881], ["O", "4c", 0.211, 0.4923, 0.041], ["O", "4c", 0.2884, 0.1372, 0.2967]], "relaxed_in": "r²SCAN", "starting_structure": "a calculated one from the Materials Project"}, "values": {"stable_charges": null, "transition_levels": null}, "ground_state": {"method": "r²SCAN", "program": "our DFT code", "energy_above_hull_meV_per_atom": 3, "magnetic_order": "none"}, "notes_on_the_results": {"notes": ["Its levels in HSE06 aren't settled, since the study in r²SCAN, with self-interaction taken out, traps a hole on it, and the hybrid binds it less than that study does, and by under 0.6 eV if at all, on a structure from that study.", "Counting from the valence-band top, the study from r²SCAN's energies, in the same gap, has (+1/0) at 1.01 eV; (0/−2) at 5.55 eV; (−2/−4) at 6.12 eV. That study's energy at a charge of +1 isn't plain r²SCAN's, whose self-interaction tends to spread a carrier. The trapped hole's energy is taken from its orbital, as calculated in the same structure without that carrier. Not all of that study's levels are settled.", "These further numbers aren't settled. By HSE06's own states, at +1, 0, −1, −2, −3 and −4, (+1/0) lies 0.02 eV inside the valence band, (0/−2) lies 1.10 eV below the conduction-band bottom and (−2/−4) lies 0.52 eV below the conduction-band bottom. The energy of so spread a hole depends on the cell. At its one k-point, the perfect crystal's highest filled level lies 0.03 eV below the valence-band top, and the hole gains up to 0.13 eV by exchange with itself."]}, "run_times": {"this_property": ["Our DFT code, r²SCAN single point (20 atoms, 54 k-points): 20 s on 4 vCPUs (AMD EPYC).", "Our DFT code, HSE06 single point with band energies (20 atoms, 24 k-points, bands at 2 k-points): 55 s on 16 vCPUs (AMD EPYC).", "Our DFT code, r²SCAN single point with band energies (20 atoms, 72 k-points, bands at 4 k-points): 20 s on 4 vCPUs (AMD EPYC).", "Our DFT code, r²SCAN DFPT Γ-point phonons, permittivity and Born charges with their ground state (20 atoms, 54 k-points, further k-points of its own for the field's response): 51 s on 16 vCPUs (AMD EPYC).", "pydefect, finite-size charge corrections, 37 runs: 2 to 4 s each on 4 vCPUs, summing to 98 s.", "Its runs, timed or not, include those on the perfect crystal, and the semilocal search for the defect's structures."]}}